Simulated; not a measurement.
{"formula": "Sr2Ir7In12", "space_group": "P-6", "property": "orbital make-up of the electronic states", "method": {"name": "r²SCAN, with Löwdin's projections of the states", "program": "our DFT code", "known_error": "In our tests on 61 crystals, our DFT code and VASP agreed within 0.05 eV on a centre and 1 point on a share nine times in ten, but another choice of orbitals often changes a share by 10 to 60% of itself, and typically moves a centre by 0.1 eV, or by 0.3 for an early metal's d and 0.7 for a metal's p."}, "notes": ["Our DFT code projects the states on free atoms' orbitals, made orthogonal by Löwdin's method, and our own script averages over energy, so counts and shares are approximate.", "A shell's centre is the mean energy of the middle 80% of its filled states, over all its element's atoms, and its marks are the means around their 10% and 90% points. Its count includes its share of the bonds, so a formally empty shell has one too.", "Energies are from the Fermi level, and states are counted down to −12 eV, or −17 for In 5s and In 5p. A shell may have gaps between its marks, so its centre is a mean and needn't be a level. Weight in a distant band can pull a mark far out, and the centre too.", "Densities of states are of both spins, and are converged to about 5%, except beside narrow peaks and in dips. Those at the Fermi level are averaged over about 0.1 eV, so beside a steep edge they take in its tail.", "The rest of the states lies in shells that aren't named, such as most elements' outer s, or in no orbital, as between the atoms. Most metals' empty p shells aren't projected on, so their neighbours' counts and shares take in part of that weight.", "The empty d shell of Sr is projected on for the shares, and not for the counts.", "The d shell of Sr is wide enough to take in part of the neighbours' states, so its weight at the Fermi level can be too high.", "These states are calculated without spin–orbit coupling, which would split In 5p and Ir 5d."], "structure": {"cell": {"a": 10.927, "c": 4.284}, "sites": [["Sr", "1a", 0, 0, 0], ["Sr", "1d", "1/3", "2/3", 0.5], ["Ir", "1e", "2/3", "1/3", 0], ["Ir", "3j", 0.043, 0.448, 0], ["Ir", "3k", 0.2537, 0.2307, 0.5], ["In", "3j", 0.1334, 0.7311, 0], ["In", "3j", 0.3831, 0.1937, 0], ["In", "3k", 0.0326, 0.2758, 0.5], ["In", "3k", 0.5414, 0.4231, 0.5]], "relaxed_in": "r²SCAN", "starting_structure": "a calculated one from the Alexandria database"}, "values": {"filled_shells": {"Ir 5d": {"electrons_per_atom": 8.3, "centre_eV": -2.2, "lower_mark_eV": -4.0, "upper_mark_eV": -1.1}, "In 5s": {"electrons_per_atom": 1.1, "centre_eV": -5.95, "lower_mark_eV": -8.9, "upper_mark_eV": -2.2}, "In 5p": {"electrons_per_atom": 2.0, "centre_eV": -3.6, "lower_mark_eV": -7.6, "upper_mark_eV": -0.7}}, "states_at_the_fermi_level_per_eV_per_atom": 0.51, "mean_states_per_eV_per_atom_in_ranges_from_the_fermi_level": {"−1.5 to 0 eV": 0.56, "−0.3 to 0 eV": 0.48, "0 to 0.3 eV": 0.5, "0 to 1.5 eV": 0.37}, "shares_at_the_fermi_level_percent": {"Ir 5d": 40, "In 5p": 38, "In 5s": 8, "Sr 4d": 6, "the rest": 8}, "states_at_the_fermi_level_per_eV_per_atom_of_its_element": {"Sr 4d": 0.33, "Ir 5d": 0.61, "In 5s": 0.07, "In 5p": 0.35}}, "ground_state": {"method": "r²SCAN", "program": "our DFT code", "energy_above_hull_meV_per_atom": 31, "magnetic_order": "none"}, "notes_on_the_results": {"notes": ["Within 1.5 eV of the Fermi level the density of states, per eV and atom and averaged over about 0.1 eV, is highest (1.19) at the lower end of that range. Within 1.5 eV of the Fermi level it is lowest (0.29) at +1.00 eV."]}, "run_times": {"this_property": ["Our DFT code, r²SCAN single point with density of states, 2 runs (21 atoms, 128 k-points, 735-point k-mesh for the density of states): 2.0 to 3.2 min each on 16 vCPUs (Intel Xeon).", "Of these, the runs added for the analysis of the shells (methods run: r²SCAN) used 51 vCPU-minutes.", "Of these, the runs added for the analysis of the Fermi level (methods run: r²SCAN) used 31 vCPU-minutes.", "A calculation may also rest on runs that weren't added for it."]}}